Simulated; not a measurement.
{"subject": "Segregation of As as an interstitial, at charge 0, to the Σ13 (510)[001] symmetric tilt boundary of Si (diamond)", "series": ["Guests as interstitials at the Σ13 (510)[001] symmetric tilt boundary of Si (diamond), in which the guest or its charge changes", "As as an interstitial, at charge 0, at the grain boundaries of Si (diamond), in which the boundary changes"], "method": "Plane-wave PAW r²SCAN, at a cutoff of 390 eV, with no spin–orbit coupling, zero-point energy or entropy. The periodic cell has 232 sites and one guest for every 1.51 nm² of the boundary, 10.9 Å from its images. Its size is fixed, and its second boundary is 15.7 Å away. The learned potential PET-MAD proposed forms at the boundary from 90 starts. r²SCAN relaxed 9 of those forms, mostly the likeliest to be lowest, and then 9 distortions of its lowest. The perfect crystal, in a cell of 216 sites, was searched likewise. Throughout, the perfect crystal included, the guest is an added atom. It may prefer another sort of site, which isn't compared here. A guest beside a vacancy wasn't tried, and a large one may lie lower there. Relaxations ran to 0.015 eV/Å, looser than the program's default, on 4 k-points with a Gaussian smearing of 0.01 eV. Each energy is a single point, with a search for lower electronic states, extrapolated to no smearing. The other cells' meshes are about as dense. The other methods are such single points on r²SCAN's lowest structures, scaled to their own volume of Si: HSE06 (300 eV, lengths × 0.999), DD-PBE0 (300 eV, lengths × 1.0024) and PBEsol (300 eV, lengths × 0.9978). DD-PBE0 is the dielectric-dependent hybrid, with 8.5% of exact exchange, from r²SCAN's ε∞ of the crystal. The hybrids' search is the program's lighter one, without its test of stability. Levels are one-electron energies, averaged over the k-points and counted from the perfect crystal's valence edge in the same method. Up to four near the gap are listed, if they lie in it or have a fifth of their weight near the guest. Neighbours are an element's atoms up to 1.25 times as far as its nearest. A Bader charge is left out where the program warned that the basins are ill-defined. A segregation energy is a form's energy less that of the guest's lowest form in the perfect crystal, so a negative one means that the boundary binds it. Whether the guest would dissolve or precipitate isn't tested.", "known_errors": "In our tests on 11 cases in semiconductors, twice the area moved the lowest segregation energy by 0.02 eV on average (5% of the mean size, and at most 0.15 eV). Harder searches on other potentials found a form over 0.05 eV lower, in the bulk or at the boundary, in none of 20 random cases.", "lab_check": "Too few measurements could be compared to pass or fail our segregation energies in semiconductors. The mean error of r²SCAN was 0.62 eV for 3 enthalpies in polycrystalline Si (52% of their size, with all of ours too weakly bound). The median of three of our higher-energy boundaries stood for a polycrystal.", "clean_boundary": {"method": "r²SCAN", "crystal": "diamond", "sigma": 13, "disorientation_deg": 22.62, "energy_J_m2": 0.705, "excess_volume_A": 0.25, "work_of_separation_J_m2": 2.79, "roomiest_hole_radius_A": 2.68, "roomiest_hole_radius_in_the_bulk_A": 2.36, "repeat_in_coincidence_cells": 1, "found_by": "A search of 2,244 trials on interatomic potentials, ranked by the learned PET-MAD, varied the grains' slide, the boundary's number of atoms and its repeat, at the crystal's composition. r²SCAN relaxed the lowest candidates, and this is the lowest of those that ended soundly, or the simplest that ties with it. Another form lies within 3% of its energy.", "parted_faces": "That work of separation is to the faces that its cut leaves. "}, "gap_of_the_perfect_crystal_eV": {"r²SCAN": 0.77, "HSE06": 1.13, "DD-PBE0": 0.99, "PBEsol": 0.47}, "in_the_perfect_crystal": [{"form": "interstitial", "r²SCAN": {"nearest_site_of_the_clean_cell_A": 1.5, "guest_to_neighbours_A": {"Si": [2.27, 2.27, 2.71, 2.81, 2.82]}, "guest_Voronoi_volume_A3": 19.9, "largest_move_of_the_host_A": 0.9, "guest_Hirshfeld_moment_muB": 0.35, "cell_moment_muB": 1.0, "levels": [{"eV": 0.02, "filling": 1.0, "share_on_the_guest": 0.26, "share_within_3.2_A": 0.51}, {"eV": 0.56, "filling": 0.0, "share_on_the_guest": 0.25, "share_within_3.2_A": 0.47}]}, "HSE06": {"guest_Hirshfeld_moment_muB": 0.37, "levels": [{"eV": -0.09, "filling": 1.0, "share_on_the_guest": 0.04, "share_within_3.2_A": 0.22}, {"eV": 0.11, "filling": 1.0, "share_on_the_guest": 0.28, "share_within_3.2_A": 0.54}, {"eV": 0.93, "filling": 0.0, "share_on_the_guest": 0.25, "share_within_3.2_A": 0.47}]}, "DD-PBE0": {"guest_Hirshfeld_moment_muB": 0.33}, "PBEsol": {"guest_Hirshfeld_moment_muB": 0.28}}, {"form": "interstitial", "note": "An electron or hole lies mostly in the host's states.", "r²SCAN": {"nearest_site_of_the_clean_cell_A": 2.25, "guest_to_neighbours_A": {"Si": [2.43, 2.43, 2.44, 2.44, 2.44, 2.44]}, "guest_Voronoi_volume_A3": 16.9, "largest_move_of_the_host_A": 0.18, "guest_Bader_charge_e": -0.62, "guest_Hirshfeld_moment_muB": 0.0, "levels": [], "above_the_lowest_eV": 0.56}}], "at_the_boundary": [{"form": "interstitial, 0.6 Å from the plane", "such_places_per_nm2": 2.65, "r²SCAN": {"nearest_site_of_the_clean_cell_A": 1.84, "guest_to_neighbours_A": {"Si": [2.29, 2.34]}, "guest_Voronoi_volume_A3": 21.9, "largest_move_of_the_host_A": 0.6, "guest_Bader_charge_e": -0.87, "guest_Hirshfeld_moment_muB": 0.42, "cell_moment_muB": 1.0, "levels": [{"eV": -0.36, "filling": 1.0, "share_on_the_guest": 0.08, "share_within_3.2_A": 0.22}, {"eV": -0.33, "filling": 1.0, "share_on_the_guest": 0.04, "share_within_3.2_A": 0.21}, {"eV": -0.28, "filling": 1.0, "share_on_the_guest": 0.19, "share_within_3.2_A": 0.3}, {"eV": 0.31, "filling": 0.0, "share_on_the_guest": 0.34, "share_within_3.2_A": 0.46}], "segregation_energy_eV": -2.24}, "HSE06": {"guest_Hirshfeld_moment_muB": 0.44, "levels": [{"eV": -0.35, "filling": 1.0, "share_on_the_guest": 0.06, "share_within_3.2_A": 0.2}, {"eV": -0.32, "filling": 1.0, "share_on_the_guest": 0.04, "share_within_3.2_A": 0.22}, {"eV": -0.25, "filling": 1.0, "share_on_the_guest": 0.23, "share_within_3.2_A": 0.34}, {"eV": 0.66, "filling": 0.0, "share_on_the_guest": 0.34, "share_within_3.2_A": 0.47}]}, "DD-PBE0": {"guest_Hirshfeld_moment_muB": 0.4}, "PBEsol": {"guest_Hirshfeld_moment_muB": 0.34}}, {"form": "interstitial, on the plane", "such_places_per_nm2": 2.65, "r²SCAN": {"nearest_site_of_the_clean_cell_A": 1.58, "guest_to_neighbours_A": {"Si": [2.29, 2.31, 2.81]}, "guest_Voronoi_volume_A3": 21.8, "largest_move_of_the_host_A": 0.82, "guest_Hirshfeld_moment_muB": 0.39, "cell_moment_muB": 1.0, "levels": [{"eV": -0.1, "filling": 1.0, "share_on_the_guest": 0.29, "share_within_3.2_A": 0.44}, {"eV": 0.49, "filling": 0.0, "share_on_the_guest": 0.3, "share_within_3.2_A": 0.44}], "segregation_energy_eV": -2.18}}, {"form": "interstitial, 1.8 Å from the plane", "such_places_per_nm2": 2.65, "r²SCAN": {"nearest_site_of_the_clean_cell_A": 1.75, "guest_to_neighbours_A": {"Si": [2.31, 2.31]}, "guest_Voronoi_volume_A3": 22.2, "largest_move_of_the_host_A": 0.67, "guest_Bader_charge_e": -0.9, "guest_Hirshfeld_moment_muB": 0.41, "cell_moment_muB": 1.0, "levels": [{"eV": -0.11, "filling": 1.0, "share_on_the_guest": 0.24, "share_within_3.2_A": 0.46}, {"eV": 0.47, "filling": 0.0, "share_on_the_guest": 0.33, "share_within_3.2_A": 0.51}], "segregation_energy_eV": -2.02}}, {"form": "interstitial, on the plane", "such_places_per_nm2": 2.65, "r²SCAN": {"nearest_site_of_the_clean_cell_A": 1.69, "guest_to_neighbours_A": {"Si": [2.28, 2.34, 2.76]}, "guest_Voronoi_volume_A3": 21.1, "largest_move_of_the_host_A": 0.72, "guest_Hirshfeld_moment_muB": 0.34, "cell_moment_muB": 1.0, "levels": [{"eV": -0.31, "filling": 1.0, "share_on_the_guest": 0.06, "share_within_3.2_A": 0.2}, {"eV": -0.28, "filling": 1.0, "share_on_the_guest": 0.07, "share_within_3.2_A": 0.24}, {"eV": -0.03, "filling": 1.0, "share_on_the_guest": 0.23, "share_within_3.2_A": 0.37}, {"eV": 0.42, "filling": 0.0, "share_on_the_guest": 0.26, "share_within_3.2_A": 0.4}], "segregation_energy_eV": -1.92}}, {"form": "near a site of Si, whose atom it has pushed into a hole, 1.9 Å from the plane", "such_places_per_nm2": 2.65, "r²SCAN": {"site_without_the_guest": {"neighbours": "4 Si at a mean 2.44 Å", "Voronoi_volume_A3": 22.6}, "guest_off_that_site_A": 0.99, "guest_to_neighbours_A": {"Si": [2.29, 2.33, 2.34]}, "guest_Voronoi_volume_A3": 22.0, "largest_move_of_the_host_but_for_the_pushed_atom_A": 0.46, "guest_Hirshfeld_moment_muB": 0.06, "cell_moment_muB": 1.0, "levels": [{"eV": -0.32, "filling": 1.0, "share_on_the_guest": 0.12, "share_within_3.2_A": 0.24}, {"eV": -0.27, "filling": 1.0, "share_on_the_guest": 0.17, "share_within_3.2_A": 0.32}, {"eV": 0.14, "filling": 1.0, "share_on_the_guest": 0.08, "share_within_3.2_A": 0.3}, {"eV": 0.53, "filling": 0.0, "share_on_the_guest": 0.05, "share_within_3.2_A": 0.25}], "segregation_energy_eV": -1.64}}, {"form": "interstitial, 0.2 Å from the plane", "such_places_per_nm2": 2.65, "r²SCAN": {"nearest_site_of_the_clean_cell_A": 1.71, "guest_to_neighbours_A": {"Si": [2.31, 2.32, 2.42, 2.88]}, "guest_Voronoi_volume_A3": 19.9, "largest_move_of_the_host_A": 0.79, "guest_Bader_charge_e": -0.99, "guest_Hirshfeld_moment_muB": 0.11, "cell_moment_muB": 1.0, "levels": [{"eV": -0.35, "filling": 1.0, "share_on_the_guest": 0.08, "share_within_3.2_A": 0.2}, {"eV": -0.31, "filling": 1.0, "share_on_the_guest": 0.11, "share_within_3.2_A": 0.28}, {"eV": 0.47, "filling": 1.0, "share_on_the_guest": 0.11, "share_within_3.2_A": 0.38}, {"eV": 0.8, "filling": 0.0, "share_on_the_guest": 0.09, "share_within_3.2_A": 0.31}], "segregation_energy_eV": -1.57}}], "lowest_form": {"segregation_energy_eV": {"r²SCAN": -2.24, "HSE06": -2.26, "DD-PBE0": -2.1, "PBEsol": -1.89}, "agreement": "The methods agree on the sign. In r²SCAN, HSE06, DD-PBE0 and PBEsol the boundary binds the guest. They span 0.37 eV, or 16% of the largest."}, "structure": {"about": "The lowest form at the boundary, relaxed in r²SCAN, in Å, from the guest outwards. The boundary is normal to z.", "cell": [[10.888, 0.0, 0.0], [5.444, 13.88, 0.0], [0.0, 0.0, 31.462]], "atoms": "As 0.00 0.00 0.00; Si 1.01 -1.91 -0.77; Si -1.62 -0.82 1.48; Si 1.19 1.21 2.31; Si -2.50 1.28 0.99; Si -0.58 2.61 1.61; Si 1.96 -0.53 -2.40; Si -0.25 -0.42 3.37; Si 2.71 1.51 -1.42; Si -2.78 1.56 -1.33; Si 3.19 1.12 0.83; Si -0.88 2.14 -2.67; Si -0.73 -3.12 -1.86; Si 1.00 3.24 -1.70; Si 2.60 -2.67 0.88; Si 0.42 0.51 -3.83; Si -3.04 -2.62 0.90; Si -3.71 -0.45 -2.14; Si 0.44 4.29 0.33; Si -2.23 -1.97 -3.26; Si 4.27 -0.97 1.13; Si -1.98 -4.32 -0.33; Si 1.92 -3.62 2.91; Si 0.99 -2.10 4.46; Si -0.90 -1.02 -4.96; Si -4.88 -1.69 -0.44; Si -4.33 1.39 2.48; Si 3.36 -2.04 -3.45; Si 2.38 2.24 4.09; Si -1.77 3.91 3.08; Si -1.61 0.62 5.03; Si 0.52 -4.74 -2.92; Si 3.48 -4.42 -0.37; Si -3.03 2.31 4.17; Si 4.85 2.66 1.58; Si 4.58 2.18 -2.73; Si -0.27 -5.82 0.39; Si -2.12 3.26 -4.36; Si -3.54 -3.65 2.93; Si 1.86 1.65 -5.36; Si 0.24 -5.35 2.61; Si 2.30 5.29 1.63; Si 1.67 -5.71 -1.14; Si 1.93 -3.66 -4.43; Si -1.30 5.93 0.08; Si 1.92 4.79 -3.21; Si 3.61 3.91 3.05; Si 5.26 -0.45 3.25; Si 3.84 0.58 4.92; Si -3.10 5.27 1.63; Si -5.02 0.53 -3.83; Si -1.64 -4.72 3.93; Si 3.30 3.28 -4.38; Si 2.43 -1.01 6.00; Si 0.50 -2.62 -5.99; Si 1.02 3.33 5.61; Si -4.43 -2.10 4.45; Si -3.58 1.65 -5.35; Si -0.37 -3.63 5.60; Si -3.51 -3.64 -4.39; Si -0.26 5.00 4.50; Si -3.51 4.78 -3.23; Si -3.01 -1.02 6.02; Si -0.29 1.69 6.65; Si -2.24 0.09 -6.52; Si -3.74 -5.69 -1.14; Si 4.65 -1.02 -5.06; Si -2.35 6.44 -2.02; Si -6.19 -3.11 -1.85; Si 4.12 5.96 0.10; Si 3.21 0.09 -6.52; Si 5.89 4.35 0.33; Si -0.79 4.32 -5.96; Si -4.91 -4.72 -2.90; Si 6.43 3.28 -1.70; Si 3.11 6.45 -2.01; Si 1.20 6.53 3.38; Si -0.91 -6.43 -3.72; Si 0.53 2.70 -7.02; Si 0.50 5.88 -4.76; Si 1.10 0.07 7.64; Si -1.70 -2.57 7.19; Si -2.20 -5.33 -5.37; Si -5.23 -5.36 2.61; Si 1.86 -1.52 -7.57; Si -5.67 -5.86 0.37; Si -4.87 -2.63 -6.04; Si -0.86 -4.27 -6.98; Si 3.24 -5.34 -5.39; Si -0.88 1.14 -8.13; Si 5.16 4.99 4.47; Si 1.09 -5.26 6.57; Si 3.74 -2.57 7.19; Si 2.53 -6.37 5.04; Si 5.14 1.66 6.59; Si -3.54 -1.52 -7.61; Si -2.91 -6.37 5.03; Si 4.64 4.32 -5.97; Si -1.59 5.98 6.18; Si 2.45 4.37 7.18; Si -4.36 0.07 7.64; Si -1.65 2.74 8.23; Si -5.81 -3.61 5.59; Si -0.30 -1.50 8.75; Si -3.00 4.39 7.22; Si 0.51 -0.46 -9.17; Si 6.45 3.37 5.65; Si -7.10 -4.71 3.94; Si 4.56 1.14 -8.14; Si 3.85 5.97 6.16; Si -2.20 -3.18 -8.59; Si 3.80 2.72 8.19; Si -4.36 -5.25 6.56; Si -2.19 5.39 -7.52; Si 2.42 -4.21 8.23; Si 1.92 3.78 -8.56; Si 5.97 2.69 -7.01; Si 1.85 -6.93 -6.42; Si 5.95 5.87 -4.78; Si 2.48 1.11 9.25; Si 3.22 -3.17 -8.57; Si -3.02 -4.21 8.23; Si -6.36 -6.40 -3.70; Si -2.97 1.11 9.25; Si 3.25 5.41 -7.52; Si 6.65 6.52 3.37; Si 0.48 -5.87 -8.03; Si -3.52 3.77 -8.56; Si -3.60 -6.91 -6.40; Si -2.24 2.21 -9.76; Si -0.25 -6.82 7.73; Si 1.03 -3.13 9.78; Si -6.30 -4.26 -6.98; Si 1.09 5.46 8.78; Si -0.80 -2.14 -10.17; Si -4.94 -0.46 -9.18; Si 3.21 2.22 -9.77; Si -0.27 3.82 9.80; Si -1.63 -0.45 10.40; Si -5.76 -1.50 8.74; Si 1.80 -4.76 -9.59; Si 1.79 0.63 -10.84; Si 3.82 -0.45 10.41; Si 1.15 2.22 10.82; Si -1.61 -5.77 9.34; Si -4.97 -5.87 -8.03; Si -4.42 -3.13 9.78; Si -0.87 6.45 -9.18; Si 0.58 4.82 -10.15; Si -3.64 -4.76 -9.60; Si -3.65 0.63 -10.84; Si 5.18 3.80 9.78; Si -5.69 -6.81 7.73; Si -0.80 3.32 -11.29; Si 2.37 -2.09 11.37; Si -4.30 2.21 10.82; Si -2.22 -1.05 -11.64; Si 0.48 -3.79 -11.29; Si -0.26 -4.69 10.98; Si -0.17 0.66 11.93; Si -3.07 -2.09 11.36; Si -6.26 -2.13 -10.15; Si 4.57 6.45 -9.18; Si 3.22 -1.05 -11.64; Si 6.53 5.47 8.80; Si -1.68 4.84 11.38; Si 2.45 6.51 10.38; Si 0.37 1.67 -12.51; Si -2.33 -6.30 -10.71; Si 4.65 3.32 -11.30; Si 6.02 4.82 -10.15; Si -4.97 -3.79 -11.28; Si 3.77 4.83 11.37; Si -7.06 -5.77 9.35; Si 5.28 0.66 11.93; Si 1.11 -0.99 13.02; Si -1.70 -3.60 12.51; Si 2.48 3.18 12.50; Si 1.96 -2.66 -12.72; Si -2.96 3.18 12.50; Si -5.70 -4.69 10.98; Si 1.84 5.93 -11.81; Si -1.07 -0.04 -13.39; Si -3.49 -2.66 -12.71; Si -1.01 -5.31 -12.38; Si 3.75 -3.60 12.51; Si 1.16 -6.28 12.06; Si -4.34 -0.99 13.02; Si -1.49 1.65 13.60; Si -1.73 4.84 -12.81; Si 5.81 1.67 -12.52; Si 4.38 -0.04 -13.39; Si -0.27 5.92 12.86; Si 3.72 4.84 -12.82; Si -0.77 -2.08 14.03; Si -4.28 -6.29 12.05; Si 3.96 1.64 13.60; Si 0.70 -1.39 -14.18; Si -2.46 -0.36 14.35; Si 7.89 6.52 10.40; Si 1.00 4.30 13.93; Si -7.77 -6.30 -10.71; Si 2.98 -0.36 14.35; Si -0.03 6.56 -13.13; Si -2.13 -4.06 -14.11; Si 1.42 2.19 -14.61; Si 2.59 -5.25 13.73; Si -6.45 -5.31 -12.38; Si -2.86 -5.26 13.73; Si -4.75 -1.39 -14.18; Si 3.31 -4.06 -14.11; Si 5.18 5.91 12.86; Si 7.29 5.93 -11.80; Si 2.44 0.08 -14.90; Si -3.00 0.08 -14.90; Si -4.02 2.19 -14.61; Si -2.25 3.80 -14.84; Si -6.21 -2.08 14.03; Si -0.35 2.89 15.33; Si 5.41 6.56 -13.13; Si 3.19 3.80 -14.84; Si -0.24 -3.14 -15.41; Si 6.44 4.30 13.93; Si -1.42 6.91 14.61; Si 5.09 2.89 15.33; Si 1.53 -4.75 -15.64; Si 2.26 5.56 15.40; Si 4.02 6.91 14.61; Si -3.18 5.56 15.40; Si -5.69 -3.14 -15.41; Si -3.91 -4.75 -15.64; Si 0.51 -6.86 -15.34; Si -4.93 -6.85 -15.34"}, "run_times": ["relaxations with the learned potential PET-MAD, which propose the guest's sites, 2 runs (216 to 232 atoms): 266 to 451 s each on 16 vCPUs (AMD EPYC, Intel Xeon).", "r²SCAN relaxation, 27 runs (216 to 232 atoms): 84 to 461 s each on 8 vCPUs (AMD EPYC).", "r²SCAN relaxation, in which at least one calculation stopped for want of memory, 8 runs: 162 to 256 s each on 8 vCPUs (AMD EPYC).", "r²SCAN relaxation, 12 runs (217 to 233 atoms): 354 to 2,026 s each on 16 vCPUs (AMD EPYC, Intel Xeon).", "r²SCAN relaxation, 10 runs (217 to 233 atoms): 37 to 62 s each on one H200.", "r²SCAN relaxation, 4 runs (217 to 233 atoms): 37 to 45 s each on one H100.", "r²SCAN single point, with a search for lower electronic states, in the DFT code, 6 runs (216 to 233 atoms): 13 to 32 s each on one H200.", "r²SCAN single point, with a search for lower electronic states, in the DFT code, 3 runs (217 to 233 atoms): 24 to 34 s each on one H100.", "r²SCAN band edges of the perfect crystal (2 atoms): 3 s on 16 vCPUs (AMD EPYC).", "HSE06 stresses of the perfect crystal, for its lattice, in the DFT code (2 atoms): 7 s on 16 vCPUs (AMD EPYC).", "HSE06 single point, with a search for lower electronic states, in the DFT code, 3 runs (217 to 233 atoms): 27 to 30 s each on one H200.", "HSE06 single point, with a search for lower electronic states, in the DFT code (216 atoms): 27 s on one H100.", "HSE06 band edges of the perfect crystal (2 atoms): 5 s on 16 vCPUs (AMD EPYC).", "r²SCAN electronic permittivity of the perfect crystal (2 atoms): 3 s on 16 vCPUs (AMD EPYC).", "DD-PBE0 stresses of the perfect crystal, for its lattice, in the DFT code (2 atoms): 12 s on 16 vCPUs (AMD EPYC).", "DD-PBE0 single point, with a search for lower electronic states, in the DFT code, 3 runs (217 to 233 atoms): 27 to 31 s each on one H200.", "DD-PBE0 single point, with a search for lower electronic states, in the DFT code (216 atoms): 33 s on one H100.", "DD-PBE0 band edges of the perfect crystal (2 atoms): 5 s on 16 vCPUs (AMD EPYC).", "PBEsol stresses of the perfect crystal, for its lattice, in the DFT code (2 atoms): 3 s on 16 vCPUs (AMD EPYC).", "PBEsol single point, with a search for lower electronic states, in the DFT code, 4 runs (216 to 233 atoms): 216 to 751 s each on 8 vCPUs (AMD EPYC).", "PBEsol band edges of the perfect crystal (2 atoms): 3 s on 16 vCPUs (AMD EPYC).", "r²SCAN single point, with a search for lower electronic states, in the DFT code (232 atoms): 376 s on 16 vCPUs (AMD EPYC)."]}